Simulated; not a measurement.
{"material": "amorphous Ti₃₀Si₂₄Zr₂₄Ge₂₂ oxide", "family": "optical oxide films and glasses", "design": {"base": "Ti", "second": "Si", "second_percent": 24, "third": "Zr", "third_percent": 24, "fourth": "Ge", "fourth_percent": 22}, "nominal_atomic_percent": {"Ge": 7.33, "O": 66.67, "Si": 8.0, "Ti": 10.0, "Zr": 8.0}, "method": "One cell of this glass, which learned potentials quenched from the melt and DFT then relaxed. One cell's values scatter about the glass's. Springs kept the hot anions from pairing. So fast a quench leaves more disorder than a real glass has, and the composition may really crystallise or unmix. VASP then calculated the cells in r²SCAN+rVV10 at one k-point, without spin. A cell counts as relaxed if no force is over 0.15 eV/Å. A learned potential proposes how the ions follow a strain or a field, and directions in which it slides are pinned. That can leave one cell's modulus a fifth too high. The moduli are Voigt's averages, an upper bound. Neighbours are counted within 1.32 times the cation's usual distance to its three nearest anions, and their means are over the cations. The mean bond length averages each kind of bond's median. The formation energy is from the elements' crystals and molecules, whose runs had their own cutoff and k-meshes, with no correction. The electrons' responses are plain r²SCAN's. The spectrum is of independent electrons on a finer mesh, with the empty bands raised by HSE06's shift. Tauc's line is fitted where α is 30,000 to 200,000 per cm, and no gap is given where it ends well below the cells' lowest transitions. The index is at 633 nm, from ε∞ in a finite field, with that spectrum's dispersion.", "check_against_measurements": {"summary": "Against measurements on dense films and bulk glasses of oxides and oxynitrides, this method's mean error, and its root-mean-square error in a change, were: density 1% low and 5% (45 cases); Young's modulus 18% low and 21% (29 cases); index 1% high and 3% (34 cases); dielectric constant κ 3% low and 37% (76 cases); Tauc gap 13% low and 23% (31 cases, and 1 with no value). Over amorphous materials of all sorts, they were 1% high and 2% for 50 bond lengths, and 1% high and 13% for 53 coordination numbers. No formation energy or thermal conductivity was compared.", "properties": {"density": {"bar": "met", "least_change_taken_as_resolved": "12%"}, "Young's modulus": {"bar": "missed, with an error in a change of 21% (23% among films), against a bar of 11% and 64% for predicting no change", "least_change_taken_as_resolved": "26%"}, "refractive index": {"bar": "missed, with an error in a change of 4.1% among films, against a bar of 3.5% and 19% for predicting no change", "least_change_taken_as_resolved": "7%"}, "dielectric constant κ": {"bar": "missed, with an error in a change of 37% (45% among films), against a bar of 15% and 90% for predicting no change", "least_change_taken_as_resolved": "57%"}, "Tauc gap": {"bar": "missed, with an error in a change of 23%, against a bar of 9% and 39% for predicting no change", "least_change_taken_as_resolved": "26%"}, "mean bond length": {"bar": "missed, with an error in a change of 2.7% among films, against a bar of 2% and 22% for predicting no change", "least_change_taken_as_resolved": "4%"}, "mean coordination number": {"bar": "missed, with an error in a change of 13% (15% among films), against a bar of 10% and 69% for predicting no change", "least_change_taken_as_resolved": "17%"}}}, "atoms_in_the_cell": {"Ge": 8, "O": 68, "Si": 8, "Ti": 10, "Zr": 8}, "density_g_per_cm3": 4.022, "youngs_modulus_gpa": 102.207, "mean_coordination": 5.029, "mean_bond_length_angstrom": 1.901, "formation_energy_ev_per_atom": -2.914, "bulk_modulus_gpa": 70.26, "shear_modulus_gpa": 40.637, "failures": [], "structure_from_the_learned_potential": {"cubic_cell_side_angstrom": 10.863, "positions_angstrom": {"Ge": [[6.006, 0.909, 0.709], [0.315, 2.093, 7.568], [5.976, 4.284, 5.817], [5.873, 7.34, 6.645], [8.733, 4.198, 7.286], [7.086, 5.967, 9.157], [1.309, 8.741, 10.791], [0.786, 3.451, 5.116]], "O": [[6.675, 10.315, 7.7], [10.146, 3.743, 4.164], [0.934, 3.521, 0.923], [4.124, 9.016, 8.415], [3.748, 9.556, 3.076], [8.658, 3.057, 2.19], [3.317, 1.326, 9.682], [8.263, 1.791, 4.759], [7.54, 4.398, 8.512], [9.294, 7.806, 2.207], [10.845, 9.691, 4.778], [5.628, 0.457, 2.331], [3.751, 1.128, 4.036], [5.522, 2.665, 6.102], [5.023, 7.92, 10.582], [9.674, 5.656, 7.192], [8.665, 6.585, 9.719], [10.526, 6.569, 4.024], [3.768, 3.48, 2.819], [5.412, 10.559, 10.486], [6.477, 8.338, 3.316], [4.423, 7.106, 2.246], [9.414, 9.882, 0.857], [2.773, 4.942, 10.632], [5.258, 5.101, 4.4], [7.121, 8.233, 5.786], [1.623, 5.025, 4.935], [1.162, 9.042, 1.881], [4.041, 3.583, 8.762], [4.309, 7.8, 6.12], [1.743, 6.03, 2.429], [5.816, 5.6, 6.924], [5.738, 5.457, 10.057], [5.225, 2.412, 0.206], [9.29, 10.665, 6.673], [2.468, 7.47, 0.506], [9.512, 2.713, 7.685], [2.146, 7.605, 4.248], [0.6, 5.581, 9.319], [7.225, 7.153, 0.981], [6.363, 3.094, 3.441], [0.824, 7.391, 6.985], [10.082, 5.349, 1.672], [3.972, 0.61, 7.169], [3.076, 6.18, 7.959], [0.072, 1.744, 5.713], [10.272, 0.75, 3.127], [5.771, 10.407, 4.775], [7.798, 4.232, 5.73], [1.564, 10.501, 10.518], [5.864, 1.75, 8.64], [6.519, 7.502, 8.301], [0.804, 0.403, 7.877], [9.127, 0.352, 9.368], [10.37, 1.418, 0.537], [2.247, 9.554, 6.668], [8.382, 9.95, 4.112], [2.495, 1.432, 1.695], [7.978, 5.732, 3.3], [1.346, 3.452, 6.837], [10.705, 7.668, 10.706], [1.684, 8.64, 8.988], [7.701, 9.075, 9.936], [1.046, 2.729, 9.131], [5.594, 5.051, 1.796], [1.514, 2.607, 3.709], [7.725, 1.066, 0.637], [9.675, 8.571, 8.07]], "Si": [[5.202, 4.13, 3.058], [1.272, 6.256, 3.98], [4.645, 2.321, 9.53], [9.114, 0.455, 0.122], [2.932, 2.126, 3.063], [4.707, 10.771, 3.536], [6.979, 9.273, 4.519], [9.45, 6.285, 2.826]], "Ti": [[2.891, 7.861, 7.326], [8.399, 10.008, 8.232], [5.622, 1.006, 7.007], [9.538, 0.583, 4.956], [10.491, 6.829, 8.315], [5.696, 9.065, 9.496], [2.851, 8.058, 2.585], [8.718, 8.01, 0.196], [8.13, 3.379, 3.848], [6.439, 6.738, 2.496]], "Zr": [[2.309, 4.502, 8.596], [10.298, 9.548, 2.824], [2.705, 10.519, 8.523], [0.943, 5.623, 0.567], [4.312, 6.154, 0.359], [10.562, 2.707, 2.294], [0.254, 9.424, 6.732], [1.532, 1.666, 10.821]]}}, "structure_relaxed_by_dft": {"cubic_cell_side_angstrom": 10.86, "positions_angstrom": {"Ge": [[5.994, 0.91, 0.696], [0.324, 2.099, 7.577], [5.949, 4.279, 5.828], [5.896, 7.339, 6.643], [8.731, 4.201, 7.282], [7.083, 5.951, 9.167], [1.305, 8.742, 10.789], [0.779, 3.442, 5.109]], "O": [[6.657, 10.289, 7.717], [10.114, 3.732, 4.179], [0.92, 3.523, 0.912], [4.108, 8.978, 8.412], [3.759, 9.557, 3.062], [8.634, 3.03, 2.214], [3.317, 1.36, 9.663], [8.222, 1.755, 4.803], [7.555, 4.382, 8.531], [9.3, 7.797, 2.198], [0.002, 9.699, 4.784], [5.641, 0.456, 2.327], [3.747, 1.13, 4.035], [5.475, 2.665, 6.124], [5.047, 7.902, 10.579], [9.687, 5.653, 7.176], [8.667, 6.583, 9.722], [10.52, 6.574, 4.03], [3.754, 3.492, 2.826], [5.371, 10.558, 10.474], [6.472, 8.334, 3.312], [4.41, 7.098, 2.236], [9.425, 9.873, 0.853], [2.761, 4.929, 10.622], [5.234, 5.112, 4.413], [7.146, 8.237, 5.787], [1.624, 5.011, 4.899], [1.16, 9.033, 1.879], [4.063, 3.609, 8.735], [4.337, 7.797, 6.079], [1.726, 6.074, 2.408], [5.827, 5.6, 6.943], [5.729, 5.427, 10.056], [5.227, 2.426, 0.201], [9.283, 10.652, 6.676], [2.482, 7.479, 0.482], [9.511, 2.71, 7.676], [2.158, 7.608, 4.253], [0.605, 5.595, 9.31], [7.229, 7.157, 0.974], [6.34, 3.097, 3.475], [0.825, 7.392, 6.958], [10.078, 5.321, 1.695], [3.986, 0.597, 7.185], [3.075, 6.215, 7.981], [0.074, 1.734, 5.714], [10.247, 0.751, 3.127], [5.776, 10.401, 4.768], [7.777, 4.218, 5.736], [1.618, 10.503, 10.538], [5.884, 1.751, 8.642], [6.531, 7.506, 8.306], [0.819, 0.413, 7.891], [9.147, 0.335, 9.359], [10.373, 1.417, 0.535], [2.258, 9.561, 6.673], [8.392, 9.942, 4.112], [2.514, 1.439, 1.68], [7.962, 5.747, 3.3], [1.357, 3.454, 6.828], [10.692, 7.662, 10.71], [1.612, 8.667, 8.966], [7.684, 9.083, 9.942], [1.032, 2.77, 9.136], [5.591, 5.054, 1.804], [1.494, 2.591, 3.693], [7.718, 1.051, 0.621], [9.665, 8.563, 8.076]], "Si": [[5.191, 4.139, 3.068], [1.273, 6.267, 3.973], [4.657, 2.343, 9.513], [9.117, 0.451, 0.117], [2.927, 2.128, 3.06], [4.711, 10.774, 3.532], [6.983, 9.269, 4.513], [9.441, 6.281, 2.833]], "Ti": [[2.915, 7.87, 7.269], [8.393, 9.991, 8.232], [5.632, 0.997, 7.013], [9.54, 0.583, 4.965], [10.504, 6.832, 8.3], [5.7, 9.058, 9.494], [2.851, 8.061, 2.575], [8.723, 8.011, 0.192], [8.116, 3.331, 3.881], [6.446, 6.739, 2.487]], "Zr": [[2.325, 4.513, 8.574], [10.299, 9.54, 2.839], [2.716, 10.504, 8.54], [0.92, 5.608, 0.556], [4.305, 6.141, 0.351], [10.543, 2.703, 2.284], [0.259, 9.426, 6.746], [1.548, 1.683, 10.808]]}}, "run_times": ["melt and quench on the learned potential PET-MAD-S 1.6 (with VASP's single points, to correct its pressure), 6 runs (99 to 102 atoms): 7,425 to 14,618 s each on 4 vCPUs (AMD EPYC).", "r²SCAN+rVV10 relaxation in VASP, 6 runs (99 to 102 atoms): 969 to 3,484 s each on 16 vCPUs (AMD EPYC, Intel Xeon).", "r²SCAN response to a field in VASP, 4 runs (99 to 102 atoms): 1,648 to 2,562 s each on 16 vCPUs (AMD EPYC).", "r²SCAN+rVV10 force constants in VASP, 4 runs (99 to 102 atoms): 940 to 1,329 s each on 16 vCPUs (AMD EPYC, Intel Xeon).", "r²SCAN+rVV10 elastic constants in VASP, 6 runs (99 to 102 atoms): 2,009 to 2,480 s each on 16 vCPUs (AMD EPYC).", "HSE06 levels in VASP, 4 runs (99 to 102 atoms): 210 to 455 s each on 16 vCPUs (AMD EPYC, Intel Xeon).", "r²SCAN optical spectrum in VASP, 4 runs (99 to 102 atoms): 835 to 1,113 s each on 16 vCPUs (AMD EPYC).", "r²SCAN response to a field in VASP (again, by damped steps, as the Born charges had missed their sum rule) (99 atoms): 1,720 s on 16 vCPUs (Intel Xeon)."]}